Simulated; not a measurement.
{"formula": "InNbO4", "space_group": "C2/m", "property": "point defect", "of": {"defect": "Ti on Nb's site"}, "method": {"name": "HSE06 supercell at one k-point, with the atoms held where r²SCAN left them after a search in PBEsol, and corrected for its size", "program": "VASP 6.6.1, with our DFT code for the band gap and the permittivities, and pydefect 0.10.1 for the correction"}, "notes": ["Charges from +1 to −1 were calculated, in a supercell of 72 atoms whose images lie 9.9 Å apart. There, at one mean-value k-point, away from Γ, VASP relaxed eight defect structures with PBEsol, and then, with r²SCAN, the best at each charge that the defect held. A relaxation stops, often at its first step in the second functional, once it is predicted to gain under 4 meV more in the first or 8 meV in the second, and that gain is counted. One that runs out of steps may have up to 50 meV left. The size correction (after Kumagai and Oba) uses a static permittivity of 11 to 32 by axis.", "The remaining notes are on the crystal's structure and ground state.", "In a wide-gap oxide of Ti, V, Nb, Ta, Mo or W, the gap in r²SCAN is typically 0 to 15% below the measured edge of absorption, by our tests."], "caution": "Some of these results are doubtful; see the notes after them.", "structure": {"cell": {"a": 13.252, "b": 3.89, "c": 6.967, "beta": 107.35}, "sites": [["In", "4i", 0.1942, 0, 0.2986], ["Nb", "4i", 0.0985, 0, 0.7177], ["O", "4i", 0.0502, 0, 0.3695], ["O", "4i", 0.1312, 0, 0.9877], ["O", "4i", 0.2468, 0, 0.6472], ["O", "4i", 0.3731, 0, 0.3051]], "relaxed_in": "r²SCAN", "starting_structure": "a calculated one from the Open Quantum Materials Database"}, "values": {"stable_charges": null, "transition_levels": null}, "ground_state": {"method": "r²SCAN", "program": "our DFT code", "energy_above_hull_meV_per_atom": 45, "magnetic_order": "none"}, "notes_on_the_results": {"notes": ["VASP then ran HSE06 on three of the defect's structures and on the perfect cell, with the atoms held. Those are the states that were stable in r²SCAN or might become so, with any other spin that lay lowest in PBEsol but that neither of the two could hold, and the hybrid hasn't tested any other charge. The valence-band top is the perfect cell's highest level, moved by r²SCAN's step from its k-point to the true top, and the gap of 5.1 eV is HSE06's by our DFT code.", "Its levels in HSE06 aren't settled, since not every run finished soundly.", "Counting from the valence-band top, the study from r²SCAN's energies, in the same gap, has (+1/0) at 0.13 eV; (0/−1) at 1.20 eV. Not all of that study's levels are settled.", "These further numbers aren't settled. By HSE06's own states, at 0 and −1, (0/−1) lies 1.16 eV above the valence-band top.", "The remaining notes are on the crystal's structure and ground state.", "The crystal lies 45 meV per atom above another structure of this formula, a measured one (COD 1524100) in space group P2/c."], "on_the_method": {"known_error": "Only two deep acceptors' levels were checked, which were 0.06 and 0.13 eV deeper than measured."}}, "run_times": {"this_property": ["Our DFT code, r²SCAN single point (12 atoms, 72 k-points): 7 s on 4 vCPUs (Intel Xeon).", "Our DFT code, HSE06 single point with band energies (12 atoms, 36 k-points, bands at 5 k-points): 40 s on 16 vCPUs (Intel Xeon).", "Our DFT code, r²SCAN single point with band energies (12 atoms, 135 k-points, bands at 4 k-points): 13 s on 4 vCPUs (Intel Xeon).", "Our DFT code, r²SCAN DFPT Γ-point phonons, permittivity and Born charges with their ground state (12 atoms, 72 k-points, further k-points of its own for the field's response): 22 s on 16 vCPUs (AMD EPYC).", "pydefect, finite-size charge corrections, 9 runs: 2 to 3 s each on 4 vCPUs, summing to 22 s.", "Its runs, timed or not, include those on the perfect crystal, and the semilocal search for the defect's structures."]}}